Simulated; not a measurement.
{"formula": "CaB3O3(OH)5·4H2O", "space_group": "P2_1/c", "property": "cell", "units": {"volume": "Å³ per atom", "a": "Å", "b": "Å", "c": "Å", "β": "degrees"}, "notes": ["A calculated cell leaves out zero-point and thermal expansion, unless its method names them.", "A method without structure_from relaxed the crystal itself. Its time sums all of its runs on this crystal, with any search of magnetic orders. A method with structure_from starts from that ground state, whose runs its time leaves out, and so does one with relaxed_again_from, which then relaxes the crystal by its own method. Runs on elements and free atoms, which many crystals share, are mostly left out too. Machines differ, so like runs' times can differ severalfold. K-points are counted before symmetry."], "caution": "Some of these results are doubtful; see the notes after them.", "calculated": {"the local density approximation": [{"method": "LDA", "program": "our DFT code", "values": {"volume": 7.48, "a": 7.988, "b": 11.686, "c": 10.24, "β": 114.84}, "vCPU_hours": 2.1, "longest_run": "Our DFT code, LDA relaxation (116 atoms, 12 k-points, 11 steps): 2.1 min on 16 vCPUs (Intel Xeon)"}], "GGAs": [{"method": "AM05", "program": "VASP 6.6.1", "caution": "Some of these results are doubtful; see the notes after them.", "values": {"volume": 8.24, "a": 8.215, "b": 11.559, "c": 10.97, "β": 113.45}}, {"method": "BLYP", "program": "our DFT code", "values": {"volume": 9.1, "a": 8.495, "b": 12.488, "c": 10.829, "β": 113.24}, "vCPU_hours": 1.7, "longest_run": "Our DFT code, BLYP relaxation (116 atoms, 40 k-points, 2 steps): 2.0 min on 16 vCPUs (Intel Xeon)"}, {"method": "PBE", "program": "our DFT code", "values": {"volume": 8.66, "a": 8.356, "b": 12.271, "c": 10.694, "β": 113.61}, "vCPU_hours": 2.2, "longest_run": "Our DFT code, PBE single point (116 atoms, 12 k-points, spin-polarised): 3.5 min on 16 vCPUs (Intel Xeon)"}, {"method": "PBEsol", "program": "our DFT code", "values": {"volume": 8.02, "a": 8.156, "b": 11.949, "c": 10.465, "β": 114.14}, "vCPU_hours": 1.5, "longest_run": "Our DFT code, PBEsol single point with band energies (116 atoms, 12 k-points, bands at 55 k-points): 1.7 min on 16 vCPUs (Intel Xeon)"}, {"method": "revPBE", "program": "our DFT code", "caution": "Some of these results are doubtful; see the notes after them.", "values": {"volume": 9.47, "a": 8.55, "b": 12.715, "c": 10.959, "β": 112.81}, "vCPU_hours": 1.4, "longest_run": "Our DFT code, revPBE relaxation (116 atoms, 6 k-points, 8 steps): 56 s on 16 vCPUs (Intel Xeon)"}, {"method": "RPBE", "program": "our DFT code", "caution": "Some of these results are doubtful; see the notes after them.", "values": {"volume": 9.71, "a": 8.609, "b": 12.845, "c": 11.031, "β": 112.59}, "vCPU_hours": 2.5, "longest_run": "Our DFT code, RPBE single point (116 atoms, 12 k-points, spin-polarised): 2.8 min on 16 vCPUs (Intel Xeon)"}], "GGAs with dispersion forces": [{"method": "BEEF-vdW", "program": "VASP 6.6.1", "values": {"volume": 9.19, "a": 8.608, "b": 12.481, "c": 10.867, "β": 114.09}}, {"method": "optB86b-vdW", "program": "VASP 6.6.1", "caution": "Some of these results are doubtful; see the notes after them.", "values": {"volume": 8.18, "a": 8.339, "b": 11.357, "c": 10.907, "β": 113.22}}, {"method": "optB88-vdW", "program": "VASP 6.6.1", "caution": "Some of these results are doubtful; see the notes after them.", "values": {"volume": 8.23, "a": 8.357, "b": 11.394, "c": 10.908, "β": 113.12}}, {"method": "PBE+D3", "program": "our DFT code", "values": {"volume": 8.24, "a": 8.245, "b": 12.05, "c": 10.554, "β": 114.23}, "vCPU_hours": 1.7, "longest_run": "Our DFT code, PBE+D3 relaxation (116 atoms, 48 k-points, 2 steps): 88 s on 16 vCPUs (Intel Xeon)"}, {"method": "rev-vdW-DF2", "program": "VASP 6.6.1", "caution": "Some of these results are doubtful; see the notes after them.", "values": {"volume": 8.22, "a": 8.354, "b": 11.378, "c": 10.925, "β": 113.27}}, {"method": "revPBE+D3", "program": "our DFT code", "values": {"volume": 8.35, "a": 8.275, "b": 12.089, "c": 10.608, "β": 114.13}, "vCPU_hours": 1.7, "longest_run": "Our DFT code, revPBE+D3 single point with band energies (116 atoms, 12 k-points, bands at 20 k-points): 95 s on 16 vCPUs (Intel Xeon)"}, {"method": "rVV10", "program": "VASP 6.6.1", "values": {"volume": 8.29, "a": 8.384, "b": 11.423, "c": 10.932, "β": 113.27}}, {"method": "vdW-DF-cx", "program": "VASP 6.6.1", "caution": "Some of these results are doubtful; see the notes after them.", "values": {"volume": 8.18, "a": 8.208, "b": 11.526, "c": 10.909, "β": 113.16}}, {"method": "vdW-DF2", "program": "VASP 6.6.1", "values": {"volume": 8.9, "a": 8.552, "b": 12.3, "c": 10.774, "β": 114.41}}, {"method": "vdW-DF3-opt2", "program": "VASP 6.6.1", "caution": "Some of these results are doubtful; see the notes after them.", "values": {"volume": 8.12, "a": 8.319, "b": 11.323, "c": 10.888, "β": 113.3}}], "meta-GGAs": [{"method": "LAK", "program": "VASP 6.6.1", "values": {"volume": 8.32, "a": 8.288, "b": 12.089, "c": 10.56, "β": 114.16}}, {"method": "MS2", "program": "VASP 6.6.1", "values": {"volume": 8.51, "a": 8.314, "b": 12.173, "c": 10.637, "β": 113.48}}, {"method": "revTPSS", "program": "VASP 6.6.1", "values": {"volume": 8.67, "a": 8.346, "b": 12.267, "c": 10.7, "β": 113.43}}, {"method": "r²SCAN", "program": "our DFT code", "values": {"volume": 8.32, "a": 8.321, "b": 12.025, "c": 10.568, "β": 114.11}, "vCPU_hours": 1.8, "longest_run": "Our DFT code, r²SCAN single point with band energies (116 atoms, 12 k-points, bands at 55 k-points): 1.8 min on 16 vCPUs (Intel Xeon)"}, {"method": "r²SCAN", "program": "VASP 6.6.1", "values": {"volume": 8.25, "a": 8.342, "b": 11.373, "c": 10.936, "β": 112.77}}, {"method": "r²SCAN+D3", "program": "our DFT code", "values": {"volume": 8.14, "a": 8.263, "b": 11.927, "c": 10.512, "β": 114.36}, "vCPU_hours": 2.6, "longest_run": "Our DFT code, r²SCAN+D3 relaxation (116 atoms, 12 k-points, 10 steps): 2.1 min on 16 vCPUs (Intel Xeon)"}, {"method": "r²SCAN+D4", "program": "our DFT code", "values": {"volume": 8.17, "a": 8.274, "b": 11.943, "c": 10.522, "β": 114.33}, "vCPU_hours": 2.4, "longest_run": "Our DFT code, r²SCAN+D4 single point (116 atoms, 12 k-points, spin-polarised): 77 s on 16 vCPUs (Intel Xeon)"}, {"method": "r²SCAN+rVV10", "program": "our DFT code", "values": {"volume": 8.09, "a": 8.249, "b": 11.903, "c": 10.501, "β": 114.46}, "vCPU_hours": 2.0, "longest_run": "Our DFT code, r²SCAN+rVV10 single point with band energies (116 atoms, 12 k-points, bands at 55 k-points): 1.8 min on 16 vCPUs (Intel Xeon)"}, {"method": "SCAN", "program": "VASP 6.6.1", "caution": "Some of these results are doubtful; see the notes after them.", "values": {"volume": 8.1, "a": 8.307, "b": 11.285, "c": 10.883, "β": 112.91}}, {"method": "r²SCAN+rVV10, at 300 K with vibrations", "program": "Our DFT code; the learned potential PET-OMAD; the learned potential PET-MAD; the learned potential PET-OMat", "structure_from": "r²SCAN+rVV10", "calculation": "quasi-harmonic phonons", "notes": ["Learned potentials only chose its wavevectors and screened its stability."], "values": {"volume": 8.29}, "details": {"volume": "and 8.09 without them"}, "vCPU_hours": 90, "longest_run": "Our DFT code, r²SCAN+rVV10 single point (232 atoms, 8 k-points): 2.5 min on 16 vCPUs (Intel Xeon)"}], "hybrid functionals": [{"method": "B3LYP", "program": "our DFT code", "values": {"volume": 8.88, "a": 8.502, "b": 12.339, "c": 10.734, "β": 113.81}, "vCPU_hours": 6.6, "longest_run": "Our DFT code, r²SCAN single point with band energies (116 atoms, 12 k-points, bands at 56 k-points): 3.8 min on 16 vCPUs (Intel Xeon)"}, {"method": "HSE06+D3", "program": "our DFT code", "values": {"volume": 8.21, "a": 8.302, "b": 11.978, "c": 10.525, "β": 114.55}, "vCPU_hours": 4.5, "longest_run": "Our DFT code, HSE06+D3 relaxation (116 atoms, 4 k-points, 8 steps): 1.9 min on 32 vCPUs (Intel Xeon)"}, {"method": "HSEsol", "program": "our DFT code", "values": {"volume": 8.1, "a": 8.248, "b": 11.937, "c": 10.472, "β": 114.33}, "vCPU_hours": 21, "longest_run": "Our DFT code, HSEsol relaxation (116 atoms, 4 k-points, 10 steps): 18 min on 32 vCPUs (Intel Xeon)"}, {"method": "PBE0", "program": "our DFT code", "values": {"volume": 8.58, "a": 8.401, "b": 12.188, "c": 10.641, "β": 113.99}, "vCPU_hours": 7.5, "longest_run": "Our DFT code, r²SCAN single point with band energies (116 atoms, 12 k-points, bands at 56 k-points): 10 min on 16 vCPUs (Intel Xeon)"}, {"method": "r²SCAN0", "program": "our DFT code", "values": {"volume": 8.29, "a": 8.315, "b": 12.025, "c": 10.536, "β": 114.04}, "vCPU_hours": 5.0, "longest_run": "Our DFT code, r²SCAN0 relaxation (116 atoms, 4 k-points, 7 steps): 2.4 min on 32 vCPUs (Intel Xeon)"}, {"method": "r²SCANh", "program": "our DFT code", "values": {"volume": 8.31, "a": 8.314, "b": 12.028, "c": 10.556, "β": 114.05}, "vCPU_hours": 4.9, "longest_run": "Our DFT code, r²SCANh relaxation (116 atoms, 4 k-points, 6 steps): 1.9 min on 32 vCPUs (Intel Xeon)"}]}, "without_a_value": [{"methods": ["OFR2 in VASP"], "why": "Our set-up doesn't run it."}, {"methods": ["AFQMC on the volume"], "why": "Our set-up doesn't run it: Its cell has over 168 electrons to be walked, which is too many for the memory that a run is given here."}], "notes_on_the_results": {"notes": ["The starting structure is one from the Crystallography Open Database (Clark, Acta Crystallographica, 1959, doi:10.1107/S0365110X59000457), to which we added H by geometry, with 116 atoms in the primitive cell."], "notes_on_several_methods": [{"methods": ["AM05", "revPBE", "RPBE", "optB86b-vdW", "optB88-vdW", "rev-vdW-DF2", "vdW-DF-cx", "vdW-DF3-opt2", "SCAN"], "note": "Its relaxation moved far from the starting structure, so its bonding may differ from the real crystal's."}]}}